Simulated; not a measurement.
{"formula": "YAg2Ga2", "space_group": "P4/nmm", "property": "optical response and colour of a metal", "method": {"name": "r²SCAN", "program": "dft", "known_error": "In our tests on 21 metals, its reflectance near 633 nm missed the measured one by 4 percentage points in the median, but by 19 to 28 in copper, TiN and AuAl₂, and in an earlier test by 38 in VN."}, "notes": ["The spectrum is that of independent particles, without local fields or spin–orbit coupling. The free electrons' damping isn't calculated, but taken as 0.1 eV. The transitions between bands are smeared by 0.1 eV, and their lifetimes, which would smooth peaks and dips, are left out.", "A reflectance is a flat surface's at normal incidence, and the colour is that of its mirror reflection in daylight. They and ε are means over polarisations. The film is free-standing and has that mean ε, and the sunlight is AM1.5G. The sphere is far smaller than the wavelength, and a value for a range is a mean over photon energy.", "r²SCAN puts the filled d bands of Ag too high, so any transitions from them begin too low, in a true metal by some tenths of an eV.", "The lowest plasmon is taken as the first energy at which ε₁ rises through zero with an ε₂ under 2, or under 5 if that zero is sharp. The strongest peak of energy loss can lie far higher. Over 8 eV ε₁ often grazes zero, so the plasmon can be many eV wide, and another zero could have counted. Its energy hasn't been tested against measurement."], "structure": {"origin_choice": 2, "cell": {"a": 4.197, "c": 11.164}, "sites": [["Y", "2c", 0.25, 0.25, 0.2492], ["Ag", "2a", 0.75, 0.25, 0], ["Ag", "2c", 0.25, 0.25, 0.6383], ["Ga", "2b", 0.75, 0.25, 0.5], ["Ga", "2c", 0.25, 0.25, 0.8607]], "relaxed_in": "r²SCAN", "starting_structure": "a calculated one from the Open Quantum Materials Database"}, "values": {"unscreened_plasma_energy_of_free_electrons_eV": 5.65, "least_unscreened_plasma_energy_over_polarisations_eV": 5.12, "polarisation_of_plasmon_and_onset": "across c", "lowest_plasmon_eV": 11.82, "interband_onset_eV": null, "reflectance_percent": {"450 nm": 47, "550 nm": 54, "633 nm": 61, "650 nm": 62}, "permittivity_at_633_nm": {"ε1": -8.2, "ε2": 13}, "interband_ε2": {"0.5 eV": 42, "0.75 eV": 44, "1 eV": 32, "1.25 eV": 25, "1.5 eV": 17, "2 eV": 12, "3 eV": 11, "5 eV": 5.9}, "plasmonic_quality_−ε1/ε2_at_633_nm": 0.64, "colour_CIELAB": {"L*": 79, "a*": 3, "b*": 7, "C*": 8}, "sunlight_absorbed_by_an_opaque_piece_percent": 34, "daylight_through_a_10_nm_film_percent": 36, "width_of_hyperbolic_range_eV": 0.0, "absorption_of_a_small_sphere_in_water_um2_per_um3": {"400 to 700 nm": 23, "700 to 1350 nm": 4.6}, "mean_interband_ε2_from_800_to_2500_nm": 32}, "ground_state": {"method": "r²SCAN", "program": "dft", "energy_above_hull_meV_per_atom": 115, "magnetic_order": "none"}, "notes_on_the_results": {"notes": ["The free electrons' plasma energy is 5.65 eV (5.9 across c and 5.1 along c). The plasmon is given for light polarised across c, where the crystal conducts best. With the transitions between bands, the lowest plasmon lies at 11.82 eV, where that polarisation's ε₁ rises through zero and ε₂, with the free electrons' part, is 1.0.", "For light polarised across c, the ε₂ of the transitions between bands is already over 1 at 0.3 eV, the lowest energy that is looked at, so no onset is given. A clear window, in which it stays under 1 just above the plasmon, is looked for only where the plasmon lies under 5 eV.", "At 633 nm, by axis, ε is −10 + 16i across c and −3.8 + 7.6i along c. Depending on the polarisation, it reflects 66% across c and 51% along c, a contrast of 15 points.", "The absorption of a small sphere of it in water has no strong, clear peak between 0.5 and 5 eV, but rises to 84 μm² per μm³ by 5 eV. The sphere's plasmon needs ε₁ near −3.5 and a small ε₂.", "From 2.41 eV to 2.80 eV, ε₁ is negative for one polarisation and positive for another. But to count as hyperbolic it has to be larger in size than ε₂ in both, and no such range is 0.05 eV wide. Within that stretch it comes nearest at 2.64 eV, where ε is −3.5 + 9.7i across c and 0.70 + 12i along c."]}, "run_times": {"this_property": ["r²SCAN single point with independent-particle optics (10 atoms, 288 k-points, 145 bands, k·p interpolation between the k-points): 2.7 min on 4 vCPUs (Intel Xeon)."]}}